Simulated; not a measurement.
{"formula": "Mg3Ag13", "space_group": "P4mm", "property": "electric field gradients and quadrupole couplings", "method": {"name": "r²SCAN", "program": "dft", "known_error": "In our tests on 74 crystals, 83 quadrupole couplings of various elements lay typically 10% from the measured ones, and within 25% four times in five, though small ones can be far off."}, "notes": ["The gradients are for atoms at rest. Vzz is the tensor's principal value of largest size. A coupling is the size of eQVzz/h, for the isotope's tabulated quadrupole moment Q (Stone, IAEA, INDC(NDS)-0833, 2021). A site's number counts its element's sites in the structure's order."], "caution": "Some of these results are doubtful; see the notes after them.", "values": {"sites": {"Mg1": {"Vzz_1e21_V_per_m2": 0.09, "asymmetry": 0.0, "Vzz_axis": "along c", "isotope": "25Mg", "quadrupole_coupling_size_MHz": 0.439, "highest_NQR_line_MHz": 0.132}, "Mg2": {"Vzz_1e21_V_per_m2": 0.11, "asymmetry": 0.0, "Vzz_axis": "along c", "isotope": "25Mg", "quadrupole_coupling_size_MHz": 0.536, "highest_NQR_line_MHz": 0.161}, "Mg3": {"Vzz_1e21_V_per_m2": 0.14, "asymmetry": 0.0, "Vzz_axis": "along c", "isotope": "25Mg", "quadrupole_coupling_size_MHz": 0.661, "highest_NQR_line_MHz": 0.198}, "Ag1": {"Vzz_1e21_V_per_m2": -4.31, "asymmetry": 0.0}, "Ag2": {"Vzz_1e21_V_per_m2": null}, "Ag3": {"Vzz_1e21_V_per_m2": -3.72, "asymmetry": 0.0}, "Ag4": {"Vzz_1e21_V_per_m2": -3.58, "asymmetry": 0.0}, "Ag5": {"Vzz_1e21_V_per_m2": null}, "Ag6": {"Vzz_1e21_V_per_m2": -3.51, "asymmetry": 0.16}, "Ag7": {"Vzz_1e21_V_per_m2": 1.21, "asymmetry": 0.31}, "Ag8": {"Vzz_1e21_V_per_m2": -2.12, "asymmetry": 0.17}, "Ag9": {"Vzz_1e21_V_per_m2": -1.81, "asymmetry": 0.1}}}, "structure": {"cell": {"a": 4.112, "c": 16.453}, "sites": [["Mg", "1a", 0, 0, 0], ["Mg", "1a", 0, 0, 0.2521], ["Mg", "1b", 0.5, 0.5, 0.5004], ["Ag", "1a", 0, 0, 0.5013], ["Ag", "1a", 0, 0, 0.7499], ["Ag", "1b", 0.5, 0.5, 0.0014], ["Ag", "1b", 0.5, 0.5, 0.2493], ["Ag", "1b", 0.5, 0.5, 0.752], ["Ag", "2c", 0.5, 0, 0.1256], ["Ag", "2c", 0.5, 0, 0.3757], ["Ag", "2c", 0.5, 0, 0.6258], ["Ag", "2c", 0.5, 0, 0.876]], "relaxed_in": "r²SCAN", "starting_structure": "a guess, made by putting other elements into another crystal's structure, and relaxing or resizing it with learned potentials"}, "ground_state": {"method": "r²SCAN", "program": "dft", "energy_above_hull_meV_per_atom": 0, "magnetic_order": "none"}, "notes_on_the_results": {"notes": ["In 10²¹ V/m², Vzz comes out as −0.39 (asymmetry 0.00) at Ag2 and −0.12 (asymmetry 0.00) at Ag5. That isn't given as a value, since it changes much with the k-points.", "At Mg1, a coarser mesh of k-points changes the gradient by 17%.", "At Mg3, a coarser mesh of k-points changes the gradient by 12%.", "At Ag1, Ag3, Ag4, Ag6, Ag7, Ag8 and Ag9, a coarser mesh of k-points may change the gradient by up to a quarter, or by 0.04 × 10²¹ V/m² where it is small."]}, "run_times": {"this_property": ["r²SCAN single point with electric field gradients (16 atoms, 676 k-points): 42 s on 16 vCPUs (Intel Xeon).", "r²SCAN single point with electric field gradients (16 atoms, 324 k-points): 1.7 min on 4 vCPUs (Intel Xeon).", "Together these used 18 vCPU-minutes."]}}